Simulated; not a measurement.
{"formula": "Sc3Cu2In4", "space_group": "C2/m", "property": "plasma frequency and Fermi velocity", "method": {"name": "r²SCAN", "program": "The DFT code and BoltzTraP2 26.3.1", "known_error": "In our tests on 28 metals, its plasma frequencies missed the measured ones by 13% in the median and were mostly too high, most of all in the magnets Fe and FeSn, at 1.7 and 2.6 times the measured."}, "notes": ["BoltzTraP2 interpolated the bands from 2452 irreducible k-points. The sums over the Fermi surface are at 300 K, without spin–orbit coupling. The plasma frequency is Drude's, unscreened. All electrons are taken to have one mean free path λ, which isn't calculated. Correlations that make electrons heavier are left out.", "These are the figures of the magnetic order that is given, and can change much with that order."], "caution": "The crystal's structure or ground state is in some doubt; see the notes after the results.", "values": {"plasma_frequency_eV": 4.21, "rms_fermi_velocity_1e5_m_per_s": 5.12, "resistivity_times_mean_free_path_1e-16_ohm_m2": 15.2, "lowest_plasma_frequency_eV": 3.66, "highest_plasma_frequency_eV": 5.11, "resistivity_times_mean_free_path_along_best_axis_1e-16_ohm_m2": 11.7, "resistivity_times_mean_free_path_along_worst_axis_1e-16_ohm_m2": 18.1, "spin_polarisation_of_current_percent": -20}, "structure": {"cell": {"a": 10.337, "b": 4.636, "c": 8.592, "beta": 119.03}, "sites": [["Sc", "2a", 0, 0, 0], ["Sc", "4i", 0.3385, 0, 0.3349], ["Cu", "4i", 0.3937, 0, 0.7186], ["In", "4i", 0.0708, 0, 0.3918], ["In", "4i", 0.295, 0, 0.9432]], "relaxed_in": "r²SCAN", "starting_structure": "a calculated one from the Alexandria database"}, "ground_state": {"method": "r²SCAN", "program": "dft", "energy_above_hull_meV_per_atom": 49, "magnetic_order": "ferromagnetic"}, "notes_on_the_results": {"notes": ["The plasma frequency is 5.11 eV along [101], 3.70 at 13° from [10−1] and 3.66 along b, with a root mean square of 4.21.", "The resistivity times λ is 11.7 × 10⁻¹⁶ Ω m² at 19° from the normal to the bc plane, 17.7 at 19° from c and 18.1 along b, with a harmonic mean of 15.2.", "The mean plasma frequency is 2.66 eV for the majority spin and 3.27 eV for the minority spin, which add in squares. In these sums the two spins have 0.28 and 0.24 states per eV and atom, with root-mean-square velocities of 4.43 and 5.80 × 10⁵ m/s. With one relaxation time, the current's spin polarisation is 20%, in favour of the minority spin.", "The remaining notes are on the crystal's structure and ground state.", "DFT often gives a metal weak moments that the real one lacks, so this one's may not be real."]}, "run_times": {"this_property": ["r²SCAN single point with band energies, 9 runs (9 atoms, 540 k-points, spin-polarised): from 24 s (bands at 113 k-points) to 62 s (bands at 817 k-points) on 16 vCPUs (AMD EPYC), summing to 6.3 min.", "BoltzTraP2, band interpolation and Boltzmann transport, 4 runs (9 atoms, 12 bands): from 8 s (113 irreducible k-points) to 32 s (2,452 irreducible k-points) on 4 vCPUs (AMD EPYC), summing to 56 s.", "Together these used 1.8 vCPU-hours."]}}